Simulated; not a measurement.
{"formula": "Sr2FeAuO6", "space_group": "C2/m", "property": "infrared spectrum", "method": {"name": "r²SCAN+U (U = 2.5 eV on Fe), from the harmonic vibrations at Γ and the Born charges, with those charges from Berry phases, and with the electronic permittivity in HSE06", "program": "dft", "known_error": "In our tests of r²SCAN on 200 measured infrared and Raman lines of 41 crystals, half of the frequencies were within 1.6% and nine in ten within 7%, soft ones worst, but no intensity was compared with a measurement; none of those tests was on a magnet."}, "notes": ["In our tests HSE06's electronic permittivity was 5% below the measured one in MnO, and 7 to 25% below PBEsol+U's in four oxides.", "By symmetry, the optical modes are 7Ag + 5Bg, seen in Raman spectra alone; and 6Au + 9Bu, seen in infrared spectra alone.", "Only a few kinds of bond are examined in naming a mode's motion, so it may also stretch others.", "The magnetic order has less symmetry than the atoms, and the modes are averaged over its domains, so any splitting that it causes is left out.", "The lines are at their harmonic, transverse frequencies. Stability away from Γ wasn't calculated. Intensities are areas, averaged over directions and for a mole of the formula as it's written. A relative one has the largest as 100, and is null where symmetry forbids the line. Brackets give the direction of the field that is absorbed. Only the main shares of the kinetic energy are given.", "The values leave out spin–orbit coupling.", "The remaining notes are on the crystal's structure and ground state.", "In our tests on oxides, the gap in r²SCAN with a U missed measured ones by 0.5 eV on average, and was about as often too wide as too narrow.", "r²SCAN+U can choose the wrong magnetic order, or give one to a crystal that really has none."], "caution": "Some of these results are doubtful; see the notes after them.", "structure": {"cell": {"a": 9.668, "b": 5.559, "c": 5.653, "beta": 125.79}, "sites": [["Sr", "4i", 0.2501, 0, 0.7536], ["Fe", "2a", 0, 0, 0], ["Au", "2d", 0, 0.5, 0.5], ["O", "4i", 0.2474, 0, 0.3094], ["O", "8j", 0.0341, 0.2484, 0.7862]], "relaxed_in": "r²SCAN+U (U = 2.5 eV on Fe)", "starting_structure": "a calculated one from the Alexandria database"}, "values": {"infrared_active_lines": 15, "strongest_line_cm-1": 569, "its_intensity_km_per_mol": 2190, "total_intensity_km_per_mol": 11498, "highest_polar_longitudinal_frequency_cm-1": 694, "lines": [{"frequency_cm-1": 80, "symmetry": "Bg", "relative_intensity": null, "raman_active": true, "kinetic_energy": "O 93%"}, {"frequency_cm-1": 83, "symmetry": "Bg", "relative_intensity": null, "raman_active": true, "kinetic_energy": "O 94%"}, {"frequency_cm-1": 134, "symmetry": "Au (∥ b)", "relative_intensity": 15, "raman_active": false, "kinetic_energy": "Sr 62%, Au 22%, O 16%"}, {"frequency_cm-1": 143, "symmetry": "Bu (⊥ b)", "relative_intensity": 9, "raman_active": false, "kinetic_energy": "Sr 66%, Au 25%"}, {"frequency_cm-1": 146, "symmetry": "Ag", "relative_intensity": null, "raman_active": true, "kinetic_energy": "Sr 100%"}, {"frequency_cm-1": 146, "symmetry": "Bg", "relative_intensity": null, "raman_active": true, "kinetic_energy": "Sr 87%"}, {"frequency_cm-1": 156, "symmetry": "Ag", "relative_intensity": null, "raman_active": true, "kinetic_energy": "Sr 92%"}, {"frequency_cm-1": 162, "symmetry": "Bu (⊥ b)", "relative_intensity": 5, "raman_active": false, "kinetic_energy": "Sr 64%, Au 27%"}, {"frequency_cm-1": 219, "symmetry": "Ag", "relative_intensity": null, "raman_active": true, "kinetic_energy": "O 92%"}, {"frequency_cm-1": 221, "symmetry": "Au (∥ b)", "relative_intensity": 23, "raman_active": false, "kinetic_energy": "O 65%, Fe 30%"}, {"frequency_cm-1": 234, "symmetry": "Bu (⊥ b)", "relative_intensity": 58, "raman_active": false, "kinetic_energy": "Fe 81%", "motion": "stretches Fe–O"}, {"frequency_cm-1": 246, "symmetry": "Au (∥ b)", "relative_intensity": 31, "raman_active": false, "kinetic_energy": "Fe 52%, O 42%"}, {"frequency_cm-1": 247, "symmetry": "Bu (⊥ b)", "relative_intensity": 54, "raman_active": false, "kinetic_energy": "Fe 79%, O 16%"}, {"frequency_cm-1": 260, "symmetry": "Au (∥ b)", "relative_intensity": 2, "raman_active": false, "kinetic_energy": "O 92%"}, {"frequency_cm-1": 294, "symmetry": "Au (∥ b)", "relative_intensity": 5, "raman_active": false, "kinetic_energy": "O 75%, Au 20%"}, {"frequency_cm-1": 297, "symmetry": "Bu (⊥ b)", "relative_intensity": 7, "raman_active": false, "kinetic_energy": "O 80%, Au 16%"}, {"frequency_cm-1": 316, "symmetry": "Bu (⊥ b)", "relative_intensity": 11, "raman_active": false, "kinetic_energy": "O 73%, Au 22%"}, {"frequency_cm-1": 325, "symmetry": "Bg", "relative_intensity": null, "raman_active": true, "kinetic_energy": "O 100%"}, {"frequency_cm-1": 348, "symmetry": "Ag", "relative_intensity": null, "raman_active": true, "kinetic_energy": "O 100%"}, {"frequency_cm-1": 356, "symmetry": "Bu (⊥ b)", "relative_intensity": 27, "raman_active": false, "kinetic_energy": "O 85%"}, {"frequency_cm-1": 368, "symmetry": "Ag", "relative_intensity": null, "raman_active": true, "kinetic_energy": "O 100%"}, {"frequency_cm-1": 555, "symmetry": "Bg", "relative_intensity": null, "raman_active": true, "kinetic_energy": "O 100%", "motion": "stretches Au–O and Fe–O"}, {"frequency_cm-1": 567, "symmetry": "Ag", "relative_intensity": null, "raman_active": true, "kinetic_energy": "O 100%", "motion": "stretches Au–O and Fe–O"}, {"frequency_cm-1": 569, "symmetry": "Au (∥ b)", "relative_intensity": 100, "raman_active": false, "kinetic_energy": "O 92%", "motion": "stretches Au–O and Fe–O"}, {"frequency_cm-1": 583, "symmetry": "Bu (⊥ b)", "relative_intensity": 93, "raman_active": false, "kinetic_energy": "O 93%", "motion": "stretches Au–O and Fe–O"}, {"frequency_cm-1": 588, "symmetry": "Bu (⊥ b)", "relative_intensity": 85, "raman_active": false, "kinetic_energy": "O 93%", "motion": "stretches Au–O and Fe–O"}, {"frequency_cm-1": 627, "symmetry": "Ag", "relative_intensity": null, "raman_active": true, "kinetic_energy": "O 100%", "motion": "stretches Au–O and Fe–O"}]}, "ground_state": {"method": "r²SCAN+U", "program": "dft", "energy_above_hull_meV_per_atom": 73, "magnetic_order": "antiferromagnetic"}, "notes_on_the_results": {"notes": ["The second strongest line, at 583 cm⁻¹, is 93% as strong as the strongest, so a small error could make them change places.", "The Born charges, as means over directions and each element's atoms, are 2.50 for Sr, 6.24 for Fe, 3.40 for Au and −2.44 for O. A line's dipole needn't follow from the mean Born charges, since their principal values run from −4.51 to −1.36 for O.", "The remaining notes are on the crystal's structure and ground state.", "The crystal's relaxation began in space group R-3 with 10 atoms in the primitive cell, and didn't keep that symmetry."]}, "run_times": {"this_property": ["r²SCAN+U finite-difference Γ-point phonons with their ground state (20 atoms, 108 k-points, spin-polarised): 29 min on 16 vCPUs (Intel Xeon).", "r²SCAN+U single point with Berry-phase polarisation, 31 runs (20 atoms, 196 k-points, spin-polarised): 26 s to 2.1 min each on 16 vCPUs, summing to 40 min.", "HSE06 single point (20 atoms, 32 k-points, spin-polarised): 77 s on 16 vCPUs (Intel Xeon).", "HSE06 DFPT permittivity and Born charges with their ground state (20 atoms, 32 k-points, further k-points of its own for the field's response, spin-polarised): 49 min on 32 vCPUs (Intel Xeon).", "Together these used 45 vCPU-hours."]}}